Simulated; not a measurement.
{"material": "amorphous Ba₀.₇Sr₀.₃O₁ on GaN", "family": "amorphous insulators on GaN and silicon carbide", "design": {"channel": "GaN", "host": "Ba", "guest": "Sr", "share": 0.3, "nitrogen": 0}, "what": "one periodic stack of partly crystallised Ba₀.₇Sr₀.₃O₁ and GaN(0001), with two interfaces", "formula": "Ba35Ga120Sr15H18N120O59", "method": "Quenched from the melt with the learned potential PET-MAD, and partly relaxed in r²SCAN with the channel's inner planes held. The barriers use this stack's line-up, HSE06 edges for the channel, and dielectric-dependent PBE0 edges for the vibrating glass. The channel is two mirrored halves, whose backs are capped with hydrogen and face each other across a gap.", "check_against_measurements": {"summary": "Barriers for holes were compared with 18 photoemission values from three groups, mostly of simple oxides on GaN. A change of insulator within one group's values was 0.63 eV off, against 1.03 eV for predicting no change, but among the metal oxides alone it was hardly better than predicting no change. Barriers for electrons failed the same check (1.6 eV off, no better than no change), and oxynitrides, the interface's own dipole and the other properties are unchecked.", "properties": {"barrier for holes": {"bar": "missed, with an error in a change of 0.63 eV, where 0.5 was allowed and predicting no change gives 1.03", "least_change_taken_as_resolved": "0.65 eV"}}, "failed": {"barrier for electrons": "an error in a change of 1.63 eV, against a bar of 0.50 and 1.60 for predicting no change"}}, "known_limit": "Against 12 measured cases on GaN and SiC, ten of this method's conduction edges were within about 0.8 eV, as often high as low. MgO's was about 3 eV too low, and that of an oxide of Al and Ti 1.5 eV too high. So a change in the barrier for electrons between insulators was no better than predicting none.", "caveats": ["By our own rule, a cell is partly crystallised if its cations' strongest Bragg peak is over half a perfect crystal's. Glassy ones have 0.15 to 0.4 of it, and some lie between.", "The hybrid's gaps of these glasses can miss those of real films by about 2 eV either way. Silica's is 9.9 eV against a measured 8.9 (Afanas'ev and Stesmans, 2000), and MgO's barriers on GaN are 2.3 eV for holes and 0.1 for electrons, against a measured 1.2 and 2.8 (Supardan and colleagues, 2019)."], "quench_ps": 13.8, "partly_crystallised": true, "strongest_bragg_peak_of_the_cations": 0.515, "barriers_ev": {"electrons": 0.375, "holes": 0.096}, "r2scan_gap_at_one_k_point_ev": 1.815, "largest_force_left_ev_angstrom": 0.246, "structure_from_learned_potential": {"lattice_angstrom": [[9.567, 5.524, 0.0], [-9.567, 5.524, 0.0], [0.0, 0.0, 53.238]], "sites_fractional": [["Ga", 0.0128, 0.4992, 0.5227], ["Ga", 0.1801, 0.8344, 0.5276], ["Ga", 0.9938, 0.9953, 0.5291], ["Ga", 0.1689, 0.354, 0.5228], ["Ga", 0.3156, 0.6531, 0.525], ["Ga", 0.3319, 0.1688, 0.5297], ["Ga", 0.5023, 0.503, 0.5296], ["Ga", 0.6611, 0.838, 0.5298], ["Ga", 0.4996, 0.9968, 0.5184], ["Ga", 0.6627, 0.3281, 0.5294], ["Ga", 0.8494, 0.6654, 0.5302], ["Ga", 0.8428, 0.1694, 0.5288], ["N", 0.1648, 0.6696, 0.5119], ["N", 0.3364, 0.0076, 0.5143], ["N", 0.1643, 0.1744, 0.5176], ["N", 0.3448, 0.5056, 0.5129], ["N", 0.4897, 0.8232, 0.5147], ["N", 0.4997, 0.3343, 0.5165], ["N", 0.6761, 0.6714, 0.5185], ["N", 0.8298, 0.9983, 0.5157], ["N", 0.6709, 0.1646, 0.5158], ["N", 0.8361, 0.4932, 0.5163], ["N", 0.0101, 0.8365, 0.5164], ["N", 0.9954, 0.3288, 0.5117], ["Ga", 0.1668, 0.6679, 0.4763], ["Ga", 0.3309, 0.0011, 0.4774], ["Ga", 0.1659, 0.1666, 0.4792], ["Ga", 0.3361, 0.5008, 0.477], ["Ga", 0.4997, 0.8296, 0.4774], ["Ga", 0.4995, 0.3336, 0.4794], ["Ga", 0.6684, 0.6673, 0.4802], ["Ga", 0.833, 0.9998, 0.4791], ["Ga", 0.6707, 0.17, 0.478], ["Ga", 0.8328, 0.4996, 0.4788], ["Ga", 0.0007, 0.8333, 0.4793], ["Ga", 0.9986, 0.3319, 0.4762], ["N", 0.0, 0.5, 0.4662], ["N", 0.1667, 0.8333, 0.4662], ["N", 0.0, 0.0, 0.4662], ["N", 0.1667, 0.3333, 0.4662], ["N", 0.3333, 0.6667, 0.4662], ["N", 0.3333, 0.1667, 0.4662], ["N", 0.5, 0.5, 0.4662], ["N", 0.6667, 0.8333, 0.4662], ["N", 0.5, 0.0, 0.4662], ["N", 0.6667, 0.3333, 0.4662], ["N", 0.8333, 0.6667, 0.4662], ["N", 0.8333, 0.1667, 0.4662], ["Ga", 0.0, 0.5, 0.4295], ["Ga", 0.1667, 0.8333, 0.4295], ["Ga", 0.0, 0.0, 0.4295], ["Ga", 0.1667, 0.3333, 0.4295], ["Ga", 0.3333, 0.6667, 0.4295], ["Ga", 0.3333, 0.1667, 0.4295], ["Ga", 0.5, 0.5, 0.4295], ["Ga", 0.6667, 0.8333, 0.4295], ["Ga", 0.5, 0.0, 0.4295], ["Ga", 0.6667, 0.3333, 0.4295], ["Ga", 0.8333, 0.6667, 0.4295], ["Ga", 0.8333, 0.1667, 0.4295], ["N", 0.1667, 0.6667, 0.4174], ["N", 0.3333, 1.0, 0.4174], ["N", 0.1667, 0.1667, 0.4174], ["N", 0.3333, 0.5, 0.4174], ["N", 0.5, 0.8333, 0.4174], ["N", 0.5, 0.3333, 0.4174], ["N", 0.6667, 0.6667, 0.4174], ["N", 0.8333, 1.0, 0.4174], ["N", 0.6667, 0.1667, 0.4174], ["N", 0.8333, 0.5, 0.4174], ["N", 0.0, 0.8333, 0.4174], ["N", 1.0, 0.3333, 0.4174], ["Ga", 0.1667, 0.6667, 0.3807], ["Ga", 0.3333, 1.0, 0.3807], ["Ga", 0.1667, 0.1667, 0.3807], ["Ga", 0.3333, 0.5, 0.3807], ["Ga", 0.5, 0.8333, 0.3807], ["Ga", 0.5, 0.3333, 0.3807], ["Ga", 0.6667, 0.6667, 0.3807], ["Ga", 0.8333, 1.0, 0.3807], ["Ga", 0.6667, 0.1667, 0.3807], ["Ga", 0.8333, 0.5, 0.3807], ["Ga", 0.0, 0.8333, 0.3807], ["Ga", 1.0, 0.3333, 0.3807], ["N", 0.0, 0.5, 0.3686], ["N", 0.1667, 0.8333, 0.3686], ["N", 0.0, 0.0, 0.3686], ["N", 0.1667, 0.3333, 0.3686], ["N", 0.3333, 0.6667, 0.3686], ["N", 0.3333, 0.1667, 0.3686], ["N", 0.5, 0.5, 0.3686], ["N", 0.6667, 0.8333, 0.3686], ["N", 0.5, 0.0, 0.3686], ["N", 0.6667, 0.3333, 0.3686], ["N", 0.8333, 0.6667, 0.3686], ["N", 0.8333, 0.1667, 0.3686], ["Ga", 0.0, 0.5, 0.3319], ["Ga", 0.1667, 0.8333, 0.3319], ["Ga", 0.0, 0.0, 0.3319], ["Ga", 0.1667, 0.3333, 0.3319], ["Ga", 0.3333, 0.6667, 0.3319], ["Ga", 0.3333, 0.1667, 0.3319], ["Ga", 0.5, 0.5, 0.3319], ["Ga", 0.6667, 0.8333, 0.3319], ["Ga", 0.5, 0.0, 0.3319], ["Ga", 0.6667, 0.3333, 0.3319], ["Ga", 0.8333, 0.6667, 0.3319], ["Ga", 0.8333, 0.1667, 0.3319], ["N", 0.1667, 0.6667, 0.3199], ["N", 0.3333, 1.0, 0.3199], ["N", 0.1667, 0.1667, 0.3199], ["N", 0.3333, 0.5, 0.3199], ["N", 0.5, 0.8333, 0.3199], ["N", 0.5, 0.3333, 0.3199], ["N", 0.6667, 0.6667, 0.3199], ["N", 0.8333, 1.0, 0.3199], ["N", 0.6667, 0.1667, 0.3199], ["N", 0.8333, 0.5, 0.3199], ["N", 0.0, 0.8333, 0.3199], ["N", 1.0, 0.3333, 0.3199], ["H", 0.3333, 1.0, 0.3007], ["H", 0.1667, 0.1667, 0.3007], ["H", 0.3333, 0.5, 0.3007], ["H", 0.5, 0.8333, 0.3007], ["H", 0.6667, 0.6667, 0.3007], ["H", 0.6667, 0.1667, 0.3007], ["H", 0.8333, 0.5, 0.3007], ["H", 0.0, 0.8333, 0.3007], ["H", 1.0, 0.3333, 0.3007], ["Ga", 0.0248, 0.5113, 0.0012], ["Ga", 0.1507, 0.825, 0.001], ["Ga", 0.9933, 0.0054, 0.0076], ["Ga", 0.1657, 0.3405, 0.0072], ["Ga", 0.3172, 0.6511, 0.0012], ["Ga", 0.3285, 0.1627, 0.9967], ["Ga", 0.4958, 0.5009, 0.9981], ["Ga", 0.6737, 0.8245, 0.9963], ["Ga", 0.4979, 0.9924, 0.9956], ["Ga", 0.6681, 0.3427, 0.9968], ["Ga", 0.8556, 0.6715, 0.9994], ["Ga", 0.8347, 0.1787, 0.9984], ["N", 0.1719, 0.6788, 0.0154], ["N", 0.3279, 0.9947, 0.0092], ["N", 0.1658, 0.1703, 0.0117], ["N", 0.3353, 0.4994, 0.0145], ["N", 0.4991, 0.8225, 0.0086], ["N", 0.4945, 0.3314, 0.01], ["N", 0.6751, 0.6599, 0.0104], ["N", 0.8255, 0.0044, 0.0115], ["N", 0.6607, 0.1675, 0.0095], ["N", 0.8441, 0.4988, 0.0109], ["N", 0.9989, 0.8442, 0.0148], ["N", 0.9987, 0.3353, 0.0142], ["Ga", 0.1672, 0.6679, 0.0506], ["Ga", 0.3335, 0.9991, 0.0473], ["Ga", 0.1692, 0.1674, 0.05], ["Ga", 0.3361, 0.502, 0.0505], ["Ga", 0.5002, 0.8326, 0.0471], ["Ga", 0.4998, 0.3334, 0.0474], ["Ga", 0.6679, 0.6657, 0.0476], ["Ga", 0.8289, 0.0002, 0.049], ["Ga", 0.6647, 0.167, 0.0471], ["Ga", 0.8338, 0.4989, 0.0481], ["Ga", 0.9997, 0.8324, 0.0507], ["Ga", 0.9976, 0.3332, 0.0503], ["N", 0.0, 0.5, 0.0608], ["N", 0.1667, 0.8333, 0.0608], ["N", 0.0, 0.0, 0.0608], ["N", 0.1667, 0.3333, 0.0608], ["N", 0.3333, 0.6667, 0.0608], ["N", 0.3333, 0.1667, 0.0608], ["N", 0.5, 0.5, 0.0608], ["N", 0.6667, 0.8333, 0.0608], ["N", 0.5, 0.0, 0.0608], ["N", 0.6667, 0.3333, 0.0608], ["N", 0.8333, 0.6667, 0.0608], ["N", 0.8333, 0.1667, 0.0608], ["Ga", 0.0, 0.5, 0.0976], ["Ga", 0.1667, 0.8333, 0.0976], ["Ga", 0.0, 0.0, 0.0976], ["Ga", 0.1667, 0.3333, 0.0976], ["Ga", 0.3333, 0.6667, 0.0976], ["Ga", 0.3333, 0.1667, 0.0976], ["Ga", 0.5, 0.5, 0.0976], ["Ga", 0.6667, 0.8333, 0.0976], ["Ga", 0.5, 0.0, 0.0976], ["Ga", 0.6667, 0.3333, 0.0976], ["Ga", 0.8333, 0.6667, 0.0976], ["Ga", 0.8333, 0.1667, 0.0976], ["N", 0.1667, 0.6667, 0.1096], ["N", 0.3333, 1.0, 0.1096], ["N", 0.1667, 0.1667, 0.1096], ["N", 0.3333, 0.5, 0.1096], ["N", 0.5, 0.8333, 0.1096], ["N", 0.5, 0.3333, 0.1096], ["N", 0.6667, 0.6667, 0.1096], ["N", 0.8333, 1.0, 0.1096], ["N", 0.6667, 0.1667, 0.1096], ["N", 0.8333, 0.5, 0.1096], ["N", 0.0, 0.8333, 0.1096], ["N", 1.0, 0.3333, 0.1096], ["Ga", 0.1667, 0.6667, 0.1464], ["Ga", 0.3333, 1.0, 0.1464], ["Ga", 0.1667, 0.1667, 0.1464], ["Ga", 0.3333, 0.5, 0.1464], ["Ga", 0.5, 0.8333, 0.1464], ["Ga", 0.5, 0.3333, 0.1464], ["Ga", 0.6667, 0.6667, 0.1464], ["Ga", 0.8333, 1.0, 0.1464], ["Ga", 0.6667, 0.1667, 0.1464], ["Ga", 0.8333, 0.5, 0.1464], ["Ga", 0.0, 0.8333, 0.1464], ["Ga", 1.0, 0.3333, 0.1464], ["N", 0.0, 0.5, 0.1584], ["N", 0.1667, 0.8333, 0.1584], ["N", 0.0, 0.0, 0.1584], ["N", 0.1667, 0.3333, 0.1584], ["N", 0.3333, 0.6667, 0.1584], ["N", 0.3333, 0.1667, 0.1584], ["N", 0.5, 0.5, 0.1584], ["N", 0.6667, 0.8333, 0.1584], ["N", 0.5, 0.0, 0.1584], ["N", 0.6667, 0.3333, 0.1584], ["N", 0.8333, 0.6667, 0.1584], ["N", 0.8333, 0.1667, 0.1584], ["Ga", 0.0, 0.5, 0.1951], ["Ga", 0.1667, 0.8333, 0.1951], ["Ga", 0.0, 0.0, 0.1951], ["Ga", 0.1667, 0.3333, 0.1951], ["Ga", 0.3333, 0.6667, 0.1951], ["Ga", 0.3333, 0.1667, 0.1951], ["Ga", 0.5, 0.5, 0.1951], ["Ga", 0.6667, 0.8333, 0.1951], ["Ga", 0.5, 0.0, 0.1951], ["Ga", 0.6667, 0.3333, 0.1951], ["Ga", 0.8333, 0.6667, 0.1951], ["Ga", 0.8333, 0.1667, 0.1951], ["N", 0.1667, 0.6667, 0.2072], ["N", 0.3333, 1.0, 0.2072], ["N", 0.1667, 0.1667, 0.2072], ["N", 0.3333, 0.5, 0.2072], ["N", 0.5, 0.8333, 0.2072], ["N", 0.5, 0.3333, 0.2072], ["N", 0.6667, 0.6667, 0.2072], ["N", 0.8333, 1.0, 0.2072], ["N", 0.6667, 0.1667, 0.2072], ["N", 0.8333, 0.5, 0.2072], ["N", 0.0, 0.8333, 0.2072], ["N", 1.0, 0.3333, 0.2072], ["H", 0.3333, 1.0, 0.2263], ["H", 0.1667, 0.1667, 0.2263], ["H", 0.3333, 0.5, 0.2263], ["H", 0.5, 0.8333, 0.2263], ["H", 0.6667, 0.6667, 0.2263], ["H", 0.6667, 0.1667, 0.2263], ["H", 0.8333, 0.5, 0.2263], ["H", 0.0, 0.8333, 0.2263], ["H", 1.0, 0.3333, 0.2263], ["O", 0.3206, 0.4949, 0.7368], ["Ba", 0.8102, 0.4349, 0.6405], ["Ba", 0.3966, 0.5647, 0.8824], ["Ba", 0.2557, 0.1418, 0.8815], ["Ba", 0.0881, 0.3405, 0.6477], ["Ba", 0.7003, 0.424, 0.8832], ["O", 0.7206, 0.2014, 0.6182], ["Ba", 0.4682, 0.0195, 0.5801], ["O", 0.4976, 0.9768, 0.9612], ["O", 0.0609, 0.702, 0.7977], ["O", 0.3051, 0.9389, 0.6158], ["Ba", 0.1847, 0.0494, 0.6454], ["Ba", 0.2403, 0.3348, 0.9413], ["O", 0.7184, 0.2324, 0.9091], ["O", 0.3233, 0.7559, 0.854], ["O", 0.4726, 0.5054, 0.5635], ["O", 0.5356, 0.9111, 0.7401], ["O", 0.6184, 0.6038, 0.6831], ["O", 0.6492, 0.304, 0.5632], ["O", 0.1724, 0.5402, 0.9758], ["Ba", 0.5216, 0.7772, 0.6994], ["O", 0.677, 0.4553, 0.7968], ["O", 0.5624, 0.9919, 0.8008], ["O", 0.0278, 0.8355, 0.6754], ["O", 0.4438, 0.3723, 0.9102], ["O", 0.9357, 0.4639, 0.8598], ["Sr", 0.586, 0.9921, 0.6461], ["O", 0.6425, 0.6385, 0.8525], ["O", 0.9556, 0.2271, 0.7327], ["Sr", 0.5023, 0.1812, 0.9391], ["Ba", 0.0495, 0.8918, 0.7698], ["O", 0.9059, 0.2222, 0.5612], ["O", 0.9787, 0.9846, 0.5633], ["Ba", 0.2764, 0.9223, 0.8272], ["O", 0.289, 0.1455, 0.963], ["O", 0.6645, 0.5435, 0.6229], ["Ba", 0.3903, 0.3581, 0.7068], ["O", 0.0562, 0.5291, 0.6154], ["O", 0.4705, 0.1716, 0.8498], ["O", 0.9694, 0.9553, 0.6188], ["Sr", 0.1435, 0.2238, 0.5756], ["Sr", 0.1596, 0.3002, 0.7652], ["O", 0.1738, 0.3196, 0.855], ["Ba", 0.8041, 0.0325, 0.5951], ["Ba", 0.2392, 0.8995, 0.7104], ["Ba", 0.7089, 0.7015, 0.5849], ["O", 0.6754, 0.3926, 0.9634], ["O", 0.4103, 0.9201, 0.6779], ["Ba", 0.4906, 0.3381, 0.5944], ["O", 0.0414, 0.8951, 0.8498], ["Sr", 0.7982, 0.8089, 0.6515], ["O", 0.8607, 0.8029, 0.7385], ["Sr", 0.9563, 0.2639, 0.8822], ["O", 0.2702, 0.1136, 0.7356], ["O", 0.2701, 0.3723, 0.6125], ["Ba", 0.1972, 0.7311, 0.6502], ["Sr", 0.113, 0.6883, 0.8855], ["O", 0.882, 0.2294, 0.9659], ["Ba", 0.7407, 0.1998, 0.7075], ["O", 0.0154, 0.0846, 0.9108], ["Sr", 0.4708, 0.5553, 0.6456], ["Ba", 0.7603, 0.024, 0.9367], ["O", 0.8892, 0.6506, 0.5635], ["Ba", 0.3063, 0.6091, 0.5905], ["Ba", 0.5127, 0.9747, 0.8835], ["Ba", 0.9231, 0.4525, 0.9418], ["Ba", 0.8285, 0.8469, 0.8815], ["Ba", 0.4366, 0.3789, 0.8229], ["O", 0.281, 0.9406, 0.9072], ["O", 0.7994, 0.8382, 0.7976], ["Ba", 0.0113, 0.0961, 0.8259], ["O", 0.8709, 0.6563, 0.9107], ["O", 0.9067, 0.4133, 0.6827], ["Ba", 0.9073, 0.4736, 0.7693], ["O", 0.1825, 0.5494, 0.9127], ["O", 0.2737, 0.5625, 0.6699], ["Sr", 0.5833, 0.7963, 0.8248], ["O", 0.1145, 0.6575, 0.7345], ["O", 0.4283, 0.596, 0.798], ["O", 0.6258, 0.8653, 0.5625], ["O", 0.5495, 0.7876, 0.9095], ["Ba", 0.0809, 0.9093, 0.9371], ["O", 0.0095, 0.7176, 0.9747], ["O", 0.2489, 0.8203, 0.5584], ["Ba", 0.6339, 0.6163, 0.7679], ["Ba", 0.1334, 0.5063, 0.828], ["Sr", 0.8548, 0.6755, 0.8249], ["Ba", 0.4769, 0.1858, 0.764], ["Ba", 0.7046, 0.2066, 0.8277], ["O", 0.7365, 0.8233, 0.9645], ["Ba", 0.3367, 0.7124, 0.7648], ["O", 0.7553, 0.9822, 0.6775], ["O", 0.5779, 0.7891, 0.6257], ["Sr", 0.6521, 0.5939, 0.941], ["Sr", 0.0904, 0.8674, 0.5844], ["Sr", 0.8874, 0.4164, 0.5797], ["Sr", 0.1202, 0.4751, 0.7094], ["Ba", 0.7472, 0.0141, 0.7681], ["O", 0.1846, 0.2227, 0.6779], ["O", 0.2312, 0.1712, 0.7949], ["O", 0.9768, 0.309, 0.7941], ["O", 0.449, 0.528, 0.9662], ["Ba", 0.8332, 0.6127, 0.7063], ["O", 0.664, 0.3579, 0.7354], ["O", 0.3059, 0.1395, 0.5639], ["Ba", 0.9765, 0.0367, 0.7058], ["O", 0.1681, 0.497, 0.5485], ["O", 0.785, 0.0592, 0.8555], ["Sr", 0.37, 0.7299, 0.9412]]}, "structure_after_r2scan": {"lattice_angstrom": [[9.567, 5.524, 0.0], [-9.567, 5.524, 0.0], [0.0, 0.0, 53.238]], "sites_fractional": [["Ga", 0.0142, 0.4991, 0.5232], ["Ga", 0.1771, 0.8315, 0.5276], ["Ga", 0.9975, 0.002, 0.5295], ["Ga", 0.1676, 0.353, 0.5219], ["Ga", 0.3141, 0.6529, 0.5262], ["Ga", 0.3318, 0.1661, 0.5299], ["Ga", 0.4964, 0.4968, 0.5297], ["Ga", 0.6619, 0.8379, 0.5299], ["Ga", 0.4995, 0.9969, 0.5189], ["Ga", 0.6612, 0.3275, 0.5292], ["Ga", 0.8444, 0.6661, 0.5306], ["Ga", 0.8407, 0.1696, 0.5289], ["N", 0.165, 0.6689, 0.5117], ["N", 0.3348, 0.0044, 0.5144], ["N", 0.167, 0.1759, 0.5169], ["N", 0.3428, 0.5064, 0.5129], ["N", 0.4895, 0.8232, 0.5151], ["N", 0.4985, 0.3318, 0.516], ["N", 0.6713, 0.6684, 0.5186], ["N", 0.8305, 0.9991, 0.5158], ["N", 0.6697, 0.1646, 0.5154], ["N", 0.8369, 0.4947, 0.5168], ["N", 0.0082, 0.8378, 0.5169], ["N", 0.9943, 0.3284, 0.5115], ["Ga", 0.1669, 0.6678, 0.4765], ["Ga", 0.331, 0.0009, 0.4777], ["Ga", 0.1664, 0.1667, 0.4793], ["Ga", 0.3364, 0.5015, 0.4772], ["Ga", 0.4992, 0.8293, 0.4778], ["Ga", 0.4992, 0.3332, 0.4794], ["Ga", 0.6676, 0.6668, 0.4805], ["Ga", 0.8332, 0.9999, 0.4793], ["Ga", 0.6704, 0.1697, 0.4782], ["Ga", 0.8331, 0.4997, 0.4792], ["Ga", 0.0006, 0.8337, 0.4797], ["Ga", 0.9984, 0.332, 0.4762], ["N", 0.0, 0.5, 0.4662], ["N", 0.1667, 0.8333, 0.4662], ["N", 0.0, 0.0, 0.4662], ["N", 0.1667, 0.3333, 0.4662], ["N", 0.3333, 0.6667, 0.4662], ["N", 0.3333, 0.1667, 0.4662], ["N", 0.5, 0.5, 0.4662], ["N", 0.6667, 0.8333, 0.4662], ["N", 0.5, 0.0, 0.4662], ["N", 0.6667, 0.3333, 0.4662], ["N", 0.8333, 0.6667, 0.4662], ["N", 0.8333, 0.1667, 0.4662], ["Ga", 0.0, 0.5, 0.4295], ["Ga", 0.1667, 0.8333, 0.4295], ["Ga", 0.0, 0.0, 0.4295], ["Ga", 0.1667, 0.3333, 0.4295], ["Ga", 0.3333, 0.6667, 0.4295], ["Ga", 0.3333, 0.1667, 0.4295], ["Ga", 0.5, 0.5, 0.4295], ["Ga", 0.6667, 0.8333, 0.4295], ["Ga", 0.5, 0.0, 0.4295], ["Ga", 0.6667, 0.3333, 0.4295], ["Ga", 0.8333, 0.6667, 0.4295], ["Ga", 0.8333, 0.1667, 0.4295], ["N", 0.1667, 0.6667, 0.4174], ["N", 0.3333, 1.0, 0.4174], ["N", 0.1667, 0.1667, 0.4174], ["N", 0.3333, 0.5, 0.4174], ["N", 0.5, 0.8333, 0.4174], ["N", 0.5, 0.3333, 0.4174], ["N", 0.6667, 0.6667, 0.4174], ["N", 0.8333, 1.0, 0.4174], ["N", 0.6667, 0.1667, 0.4174], ["N", 0.8333, 0.5, 0.4174], ["N", 0.0, 0.8333, 0.4174], ["N", 1.0, 0.3333, 0.4174], ["Ga", 0.1667, 0.6667, 0.3807], ["Ga", 0.3333, 1.0, 0.3807], ["Ga", 0.1667, 0.1667, 0.3807], ["Ga", 0.3333, 0.5, 0.3807], ["Ga", 0.5, 0.8333, 0.3807], ["Ga", 0.5, 0.3333, 0.3807], ["Ga", 0.6667, 0.6667, 0.3807], ["Ga", 0.8333, 1.0, 0.3807], ["Ga", 0.6667, 0.1667, 0.3807], ["Ga", 0.8333, 0.5, 0.3807], ["Ga", 0.0, 0.8333, 0.3807], ["Ga", 1.0, 0.3333, 0.3807], ["N", 0.0, 0.5, 0.3686], ["N", 0.1667, 0.8333, 0.3686], ["N", 0.0, 0.0, 0.3686], ["N", 0.1667, 0.3333, 0.3686], ["N", 0.3333, 0.6667, 0.3686], ["N", 0.3333, 0.1667, 0.3686], ["N", 0.5, 0.5, 0.3686], ["N", 0.6667, 0.8333, 0.3686], ["N", 0.5, 0.0, 0.3686], ["N", 0.6667, 0.3333, 0.3686], ["N", 0.8333, 0.6667, 0.3686], ["N", 0.8333, 0.1667, 0.3686], ["Ga", 0.0, 0.5, 0.3319], ["Ga", 0.1667, 0.8333, 0.3319], ["Ga", 0.0, 0.0, 0.3319], ["Ga", 0.1667, 0.3333, 0.3319], ["Ga", 0.3333, 0.6667, 0.3319], ["Ga", 0.3333, 0.1667, 0.3319], ["Ga", 0.5, 0.5, 0.3319], ["Ga", 0.6667, 0.8333, 0.3319], ["Ga", 0.5, 0.0, 0.3319], ["Ga", 0.6667, 0.3333, 0.3319], ["Ga", 0.8333, 0.6667, 0.3319], ["Ga", 0.8333, 0.1667, 0.3319], ["N", 0.1667, 0.6667, 0.3199], ["N", 0.3333, 1.0, 0.3199], ["N", 0.1667, 0.1667, 0.3199], ["N", 0.3333, 0.5, 0.3199], ["N", 0.5, 0.8333, 0.3199], ["N", 0.5, 0.3333, 0.3199], ["N", 0.6667, 0.6667, 0.3199], ["N", 0.8333, 1.0, 0.3199], ["N", 0.6667, 0.1667, 0.3199], ["N", 0.8333, 0.5, 0.3199], ["N", 0.0, 0.8333, 0.3199], ["N", 1.0, 0.3333, 0.3199], ["H", 0.3333, 1.0, 0.3007], ["H", 0.1667, 0.1667, 0.3007], ["H", 0.3333, 0.5, 0.3007], ["H", 0.5, 0.8333, 0.3007], ["H", 0.6667, 0.6667, 0.3007], ["H", 0.6667, 0.1667, 0.3007], ["H", 0.8333, 0.5, 0.3007], ["H", 0.0, 0.8333, 0.3007], ["H", 1.0, 0.3333, 0.3007], ["Ga", 0.0192, 0.5068, 0.002], ["Ga", 0.1515, 0.8256, 0.0004], ["Ga", 0.9953, 0.0089, 0.0063], ["Ga", 0.1648, 0.3545, 0.0028], ["Ga", 0.3236, 0.6514, 0.0013], ["Ga", 0.3251, 0.1647, 0.9965], ["Ga", 0.4965, 0.4983, 0.999], ["Ga", 0.6777, 0.8249, 0.9965], ["Ga", 0.4976, 0.9953, 0.996], ["Ga", 0.6673, 0.3424, 0.9974], ["Ga", 0.8562, 0.6745, 0.9989], ["Ga", 0.8341, 0.1769, 0.9987], ["N", 0.1735, 0.6768, 0.0142], ["N", 0.3269, 0.9959, 0.0094], ["N", 0.1648, 0.1782, 0.0108], ["N", 0.3382, 0.5005, 0.015], ["N", 0.5018, 0.8252, 0.0084], ["N", 0.4945, 0.3292, 0.0107], ["N", 0.6756, 0.66, 0.0107], ["N", 0.8259, 0.0036, 0.0118], ["N", 0.6611, 0.1682, 0.01], ["N", 0.8433, 0.5017, 0.011], ["N", 0.0004, 0.8464, 0.0143], ["N", 0.9945, 0.3332, 0.0148], ["Ga", 0.1678, 0.6681, 0.05], ["Ga", 0.3332, 0.9996, 0.0471], ["Ga", 0.1691, 0.17, 0.0488], ["Ga", 0.335, 0.5006, 0.0503], ["Ga", 0.5007, 0.8326, 0.0469], ["Ga", 0.4994, 0.3328, 0.0475], ["Ga", 0.6677, 0.6655, 0.0476], ["Ga", 0.8297, 0.0004, 0.0488], ["Ga", 0.6653, 0.1672, 0.0471], ["Ga", 0.8337, 0.4994, 0.048], ["Ga", 0.9996, 0.8332, 0.0502], ["Ga", 0.9984, 0.3326, 0.0502], ["N", 0.0, 0.5, 0.0608], ["N", 0.1667, 0.8333, 0.0608], ["N", 0.0, 0.0, 0.0608], ["N", 0.1667, 0.3333, 0.0608], ["N", 0.3333, 0.6667, 0.0608], ["N", 0.3333, 0.1667, 0.0608], ["N", 0.5, 0.5, 0.0608], ["N", 0.6667, 0.8333, 0.0608], ["N", 0.5, 0.0, 0.0608], ["N", 0.6667, 0.3333, 0.0608], ["N", 0.8333, 0.6667, 0.0608], ["N", 0.8333, 0.1667, 0.0608], ["Ga", 0.0, 0.5, 0.0976], ["Ga", 0.1667, 0.8333, 0.0976], ["Ga", 0.0, 0.0, 0.0976], ["Ga", 0.1667, 0.3333, 0.0976], ["Ga", 0.3333, 0.6667, 0.0976], ["Ga", 0.3333, 0.1667, 0.0976], ["Ga", 0.5, 0.5, 0.0976], ["Ga", 0.6667, 0.8333, 0.0976], ["Ga", 0.5, 0.0, 0.0976], ["Ga", 0.6667, 0.3333, 0.0976], ["Ga", 0.8333, 0.6667, 0.0976], ["Ga", 0.8333, 0.1667, 0.0976], ["N", 0.1667, 0.6667, 0.1096], ["N", 0.3333, 1.0, 0.1096], ["N", 0.1667, 0.1667, 0.1096], ["N", 0.3333, 0.5, 0.1096], ["N", 0.5, 0.8333, 0.1096], ["N", 0.5, 0.3333, 0.1096], ["N", 0.6667, 0.6667, 0.1096], ["N", 0.8333, 1.0, 0.1096], ["N", 0.6667, 0.1667, 0.1096], ["N", 0.8333, 0.5, 0.1096], ["N", 0.0, 0.8333, 0.1096], ["N", 1.0, 0.3333, 0.1096], ["Ga", 0.1667, 0.6667, 0.1464], ["Ga", 0.3333, 1.0, 0.1464], ["Ga", 0.1667, 0.1667, 0.1464], ["Ga", 0.3333, 0.5, 0.1464], ["Ga", 0.5, 0.8333, 0.1464], ["Ga", 0.5, 0.3333, 0.1464], ["Ga", 0.6667, 0.6667, 0.1464], ["Ga", 0.8333, 1.0, 0.1464], ["Ga", 0.6667, 0.1667, 0.1464], ["Ga", 0.8333, 0.5, 0.1464], ["Ga", 0.0, 0.8333, 0.1464], ["Ga", 1.0, 0.3333, 0.1464], ["N", 0.0, 0.5, 0.1584], ["N", 0.1667, 0.8333, 0.1584], ["N", 0.0, 0.0, 0.1584], ["N", 0.1667, 0.3333, 0.1584], ["N", 0.3333, 0.6667, 0.1584], ["N", 0.3333, 0.1667, 0.1584], ["N", 0.5, 0.5, 0.1584], ["N", 0.6667, 0.8333, 0.1584], ["N", 0.5, 0.0, 0.1584], ["N", 0.6667, 0.3333, 0.1584], ["N", 0.8333, 0.6667, 0.1584], ["N", 0.8333, 0.1667, 0.1584], ["Ga", 0.0, 0.5, 0.1951], ["Ga", 0.1667, 0.8333, 0.1951], ["Ga", 0.0, 0.0, 0.1951], ["Ga", 0.1667, 0.3333, 0.1951], ["Ga", 0.3333, 0.6667, 0.1951], ["Ga", 0.3333, 0.1667, 0.1951], ["Ga", 0.5, 0.5, 0.1951], ["Ga", 0.6667, 0.8333, 0.1951], ["Ga", 0.5, 0.0, 0.1951], ["Ga", 0.6667, 0.3333, 0.1951], ["Ga", 0.8333, 0.6667, 0.1951], ["Ga", 0.8333, 0.1667, 0.1951], ["N", 0.1667, 0.6667, 0.2072], ["N", 0.3333, 1.0, 0.2072], ["N", 0.1667, 0.1667, 0.2072], ["N", 0.3333, 0.5, 0.2072], ["N", 0.5, 0.8333, 0.2072], ["N", 0.5, 0.3333, 0.2072], ["N", 0.6667, 0.6667, 0.2072], ["N", 0.8333, 1.0, 0.2072], ["N", 0.6667, 0.1667, 0.2072], ["N", 0.8333, 0.5, 0.2072], ["N", 0.0, 0.8333, 0.2072], ["N", 1.0, 0.3333, 0.2072], ["H", 0.3333, 1.0, 0.2263], ["H", 0.1667, 0.1667, 0.2263], ["H", 0.3333, 0.5, 0.2263], ["H", 0.5, 0.8333, 0.2263], ["H", 0.6667, 0.6667, 0.2263], ["H", 0.6667, 0.1667, 0.2263], ["H", 0.8333, 0.5, 0.2263], ["H", 0.0, 0.8333, 0.2263], ["H", 1.0, 0.3333, 0.2263], ["O", 0.2977, 0.4726, 0.7368], ["Ba", 0.779, 0.3865, 0.64], ["Ba", 0.388, 0.5851, 0.8823], ["Ba", 0.2465, 0.1626, 0.8805], ["Ba", 0.0665, 0.2998, 0.6487], ["Ba", 0.6786, 0.4221, 0.8827], ["O", 0.6646, 0.151, 0.6173], ["Ba", 0.4725, 0.0108, 0.5805], ["O", 0.4958, 0.9858, 0.9617], ["O", 0.0624, 0.73, 0.798], ["O", 0.2958, 0.8758, 0.6155], ["Ba", 0.1575, 0.0065, 0.6461], ["Ba", 0.24, 0.3463, 0.9408], ["O", 0.7139, 0.2415, 0.9106], ["O", 0.3343, 0.7724, 0.8519], ["O", 0.4507, 0.4764, 0.5631], ["O", 0.5562, 0.8525, 0.7434], ["O", 0.5833, 0.5615, 0.6844], ["O", 0.6446, 0.3017, 0.5629], ["O", 0.1676, 0.5042, 0.9781], ["Ba", 0.4897, 0.7351, 0.6996], ["O", 0.6684, 0.4881, 0.7951], ["O", 0.5337, 0.0309, 0.7986], ["O", 0.9929, 0.7953, 0.6744], ["O", 0.4442, 0.3832, 0.9104], ["O", 0.9208, 0.4648, 0.8594], ["Sr", 0.5363, 0.9361, 0.6449], ["O", 0.6248, 0.6554, 0.8504], ["O", 0.9362, 0.199, 0.7329], ["Sr", 0.4973, 0.1872, 0.9399], ["Ba", 0.0553, 0.9191, 0.7703], ["O", 0.8965, 0.2265, 0.5611], ["O", 0.9936, 0.0117, 0.5635], ["Ba", 0.2757, 0.9355, 0.8259], ["O", 0.2823, 0.1454, 0.963], ["O", 0.6494, 0.5174, 0.6243], ["Ba", 0.354, 0.3192, 0.7084], ["O", 0.0276, 0.4922, 0.616], ["O", 0.4749, 0.1915, 0.8546], ["O", 0.9416, 0.9104, 0.6185], ["Sr", 0.1732, 0.2609, 0.5746], ["Sr", 0.1332, 0.3035, 0.7669], ["O", 0.1698, 0.3293, 0.8564], ["Ba", 0.8166, 0.0341, 0.5945], ["Ba", 0.1933, 0.8691, 0.7113], ["Ba", 0.6714, 0.6793, 0.5872], ["O", 0.6745, 0.3912, 0.964], ["O", 0.3654, 0.8731, 0.6789], ["Ba", 0.4838, 0.316, 0.5958], ["O", 0.0275, 0.9099, 0.8501], ["Sr", 0.7711, 0.7653, 0.6513], ["O", 0.8688, 0.7766, 0.7376], ["Sr", 0.9511, 0.2776, 0.8826], ["O", 0.2692, 0.0868, 0.7379], ["O", 0.255, 0.3267, 0.6159], ["Ba", 0.1505, 0.6802, 0.6549], ["Sr", 0.0833, 0.688, 0.8854], ["O", 0.8798, 0.2202, 0.966], ["Ba", 0.7202, 0.1756, 0.7081], ["O", 0.0048, 0.0888, 0.9095], ["Sr", 0.4388, 0.5141, 0.6457], ["Ba", 0.7447, 0.0166, 0.9369], ["O", 0.8761, 0.6551, 0.5641], ["Ba", 0.2746, 0.6411, 0.5947], ["Ba", 0.5132, 0.9967, 0.8816], ["Ba", 0.9111, 0.4385, 0.9413], ["Ba", 0.822, 0.8568, 0.8807], ["Ba", 0.4357, 0.4143, 0.8214], ["O", 0.2621, 0.9118, 0.9111], ["O", 0.7918, 0.8671, 0.7963], ["Ba", 0.0018, 0.1073, 0.8265], ["O", 0.8625, 0.6686, 0.9095], ["O", 0.8862, 0.3839, 0.6816], ["Ba", 0.8952, 0.4968, 0.769], ["O", 0.1542, 0.546, 0.9115], ["O", 0.2433, 0.5174, 0.6704], ["Sr", 0.5586, 0.8081, 0.8253], ["O", 0.0975, 0.6294, 0.7334], ["O", 0.3938, 0.6029, 0.8007], ["O", 0.6314, 0.8686, 0.5625], ["O", 0.5287, 0.8052, 0.9098], ["Ba", 0.0617, 0.9105, 0.9371], ["O", 0.0152, 0.7177, 0.9742], ["O", 0.2355, 0.8076, 0.5586], ["Ba", 0.6384, 0.663, 0.7639], ["Ba", 0.1291, 0.5211, 0.8276], ["Sr", 0.8409, 0.6986, 0.8225], ["Ba", 0.4725, 0.2042, 0.7682], ["Ba", 0.7094, 0.2347, 0.8279], ["O", 0.7546, 0.8254, 0.9656], ["Ba", 0.3204, 0.7017, 0.7637], ["O", 0.7179, 0.933, 0.676], ["O", 0.5334, 0.738, 0.6236], ["Sr", 0.6482, 0.591, 0.9408], ["Sr", 0.076, 0.869, 0.5836], ["Sr", 0.8816, 0.4234, 0.5781], ["Sr", 0.0942, 0.4423, 0.7103], ["Ba", 0.7372, 0.0413, 0.7706], ["O", 0.1502, 0.1689, 0.6787], ["O", 0.2139, 0.1813, 0.7947], ["O", 0.9605, 0.3256, 0.7947], ["O", 0.4505, 0.5121, 0.9668], ["Ba", 0.8038, 0.5722, 0.7059], ["O", 0.6727, 0.335, 0.7361], ["O", 0.3058, 0.1319, 0.5638], ["Ba", 0.9283, 0.9919, 0.7058], ["O", 0.1652, 0.4979, 0.5489], ["O", 0.7688, 0.0737, 0.8547], ["Sr", 0.334, 0.7682, 0.9358]]}, "definitions": "The barrier for holes is the channel's valence edge less the insulator's, and that for electrons is the insulator's conduction edge less the channel's. By our own rule, the glass's valence edge passes over one filled level for every 20 anions, which in oxides usually puts it 0.2 to 0.7 eV under the highest, and with nitrogen can put it further. Its conduction edge passes over up to as many empty levels that are spread over fewer than ten atoms.", "run_times": ["r²SCAN and HSE06 on the channel's crystal (4 atoms): 11 s on 16 vCPUs (Intel Xeon).", "melt, quench and vibrations of the glass with PET-MAD, 6 runs (92 atoms): 1,122 to 1,205 s each on 4 vCPUs (AMD EPYC, Intel Xeon).", "r²SCAN relaxation of the glass in the DFT code, 6 runs (92 atoms): 292 to 1,151 s each on 16 vCPUs (AMD EPYC, Intel Xeon).", "levels of the glass in the DFT code, once with HSE06 and twice with dielectric-dependent PBE0, 6 runs (92 atoms): 361 to 1,125 s each on 16 vCPUs (AMD EPYC, Intel Xeon).", "melt and quench of the insulator on the channel with PET-MAD, 10 runs (277 atoms): 1,008 to 3,112 s each on 16 vCPUs (AMD EPYC).", "r²SCAN relaxation of the stack in the DFT code, 10 runs (367 atoms): 576 to 1,759 s each on 16 vCPUs (AMD EPYC, Intel Xeon)."]}